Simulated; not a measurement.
{"formula": "CuNbO3", "space_group": "C2/m", "property": "band gap", "method": {"name": "HSE06, without phonons or spin–orbit coupling, but for the values that name the coupling", "program": "dft", "known_error": "In our tests on 25 oxides of early transition metals to which it gave 2 to 4 eV, HSE06 missed the measured gap, mostly an edge of absorption, by 0.4 eV on average, and was usually too wide."}, "notes": ["HSE06's band edges were sought on its k-mesh, at points where the ground state's bands lie at or near their edges, and where its own levels pointed to a narrower gap. So a place that symmetry doesn't fix is usually taken from those bands, and is only rough.", "Coordinates of k are in the reciprocal axes of the conventional cell.", "The remaining notes are on the crystal's structure and ground state.", "r²SCAN binds monovalent Cu in oxides too weakly against divalent Cu and the metal, by about 0.1 eV for each Cu atom in our test against measurement. So it makes Cu₂O unstable against CuO and Cu, though the real one is stable."], "values": {"band_gap_eV": 2.21, "gap_type": "indirect", "valence_top_at": "Γ", "conduction_bottom_at": "near k = (0, 0.58, 0)", "least_direct_gap_eV": 2.25, "least_direct_gap_at": "near k = (0, 0.53, 0)", "band_gap_with_spin_orbit_eV": 2.2}, "measured": ["The measured optical gap is 2 eV, at an unstated temperature, taken here to be of the form with space group C2/m (quoted by Kanhere and Chen, Molecules, 2014).", "A measured optical gap includes the effect of vibrations, which usually narrow it, by as much as 1 eV in the widest gaps. The exciton's binding lowers it too, and only some calculations include that. It can lie above a calculated one where the gap is indirect or forbidden, or where it is read from a Tauc plot, which depends on the kind of transition that is assumed.", "Measured: band gap 2.0 eV (monoclinic).", "Measured: smallest direct gap 2.09 eV (powder, diffuse reflectance)."], "structure": {"cell": {"a": 9.544, "b": 8.55, "c": 6.745, "beta": 90.47}, "sites": [["Cu", "4g", 0, 0.1536, 0], ["Cu", "4i", 0.2185, 0, 0.2057], ["Nb", "4h", 0, 0.2014, 0.5], ["Nb", "4i", 0.252, 0, 0.7297], ["O", "4i", 0.1287, 0, 0.4435], ["O", "4i", 0.3161, 0, 0.9803], ["O", "8j", 0.0956, 0.1635, 0.761], ["O", "8j", 0.131, 0.3381, 0.3913]], "relaxed_in": "r²SCAN", "starting_structure": "a measured one from the Crystallography Open Database"}, "ground_state": {"method": "r²SCAN", "program": "dft", "energy_above_hull_meV_per_atom": 32, "band_gap_eV": 1.23, "magnetic_order": "none"}, "notes_on_the_results": {"notes": ["The gap with spin–orbit coupling is HSE06's, less the 0.01 eV that the coupling takes from the gap in r²SCAN on this structure."]}, "run_times": {"this_property": ["HSE06 single point with band energies (20 atoms, 75 k-points, bands at 5 k-points): 3.8 min on 16 vCPUs (Intel Xeon).", "r²SCAN+SOC single point with band energies (20 atoms, 36 k-points, with a search for the band edges): 7.3 min on 16 vCPUs (AMD EPYC).", "Together these used 3.0 vCPU-hours.", "Of these, the runs added for a study of the band edges with spin–orbit coupling used 2.0 vCPU-hours."]}}